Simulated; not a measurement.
{"formula": "Y2MnGaC", "space_group": "P4/mmm", "property": "electric field gradients and quadrupole couplings", "method": {"name": "r²SCAN", "program": "dft", "known_error": "In our tests on 74 crystals, none a known magnet or with a U, 83 quadrupole couplings lay typically 10% from the measured ones, but small ones can be far off, and in four salts with nearly degenerate d orbitals Fe's Mössbauer splittings were mostly 1.6 to 3 times too large."}, "notes": ["The gradients are for atoms at rest. Vzz is the tensor's principal value of largest size. A coupling is the size of eQVzz/h, for the isotope's tabulated quadrupole moment Q (Stone, IAEA, INDC(NDS)-0833, 2021).", "The gradients are those of the magnetic state, whose order, uneven filling of the orbitals or slight distortion can give a site a gradient or an asymmetry that the structure's symmetry forbids. Where it makes a site's atoms differ, the largest is given. An NQR line leaves out the hyperfine field of that order, which would split it.", "The remaining notes are on the crystal's structure and ground state.", "r²SCAN can give a metal moments that are too large, or that the real one lacks, and can choose the wrong order."], "caution": "Some of these results are doubtful; see the notes after them.", "structure": {"cell": {"a": 4.925, "c": 3.946}, "sites": [["Y", "2e", 0, 0.5, 0.5], ["Mn", "1a", 0, 0, 0], ["Ga", "1c", 0.5, 0.5, 0], ["C", "1b", 0, 0, 0.5]], "relaxed_in": "r²SCAN", "starting_structure": "a calculated one from the Alexandria database"}, "values": {"sites": {"Y": {"Vzz_1e21_V_per_m2": -17.0, "asymmetry": 0.19}, "Mn": {"Vzz_1e21_V_per_m2": -16.7, "asymmetry": 0.0, "isotope": "55Mn", "quadrupole_coupling_size_MHz": 133, "highest_NQR_line_MHz": 40.0}, "Ga": {"Vzz_1e21_V_per_m2": -1.84, "asymmetry": 0.0, "Vzz_axis": "along c", "isotope": "69Ga", "quadrupole_coupling_size_MHz": 7.63, "highest_NQR_line_MHz": 3.81}, "C": {"Vzz_1e21_V_per_m2": -0.71, "asymmetry": 0.0}}}, "ground_state": {"method": "r²SCAN", "program": "dft", "energy_above_hull_meV_per_atom": 0, "magnetic_order": "antiferromagnetic"}, "notes_on_the_results": {"notes": ["At Ga, a coarser mesh of k-points changes the gradient by 9%.", "By Löwdin's projections, Ga's p orbital along the axis of Vzz holds 0.84 electrons, and the two across it 0.89 each on average. These counts move charge from anions to cations, so they compare only between sites with like neighbours, and to about 0.03 electron. In our tests an imbalance of under 0.2 electron followed the gradient poorly.", "At Y, Mn and C, a coarser mesh of k-points may change the gradient by up to a quarter, or by 0.04 × 10²¹ V/m² where it is small."]}, "run_times": {"this_property": ["r²SCAN single point with electric field gradients, 2 runs (10 atoms, spin-polarised): 16 s (968 k-points) and 32 s (2,016 k-points) on 16 vCPUs (AMD EPYC).", "r²SCAN single point (10 atoms, 490 k-points, spin-polarised): 15 s on 16 vCPUs (AMD EPYC).", "Together these used 17 vCPU-minutes."]}}